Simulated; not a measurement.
{"property": "core-level binding energies and their shifts (XPS)", "surface": "bare Si(100), with buckled dimers (p(2×2))", "species": "AlEt3 (triethylaluminium), after a reaction on the surface. It is split into C4H10Al (bonded to the surface's Si) and C2H5 (bonded to the surface's Si). Within the adsorbate 1 Al–C bond opened.", "structure_from": "r²SCAN+rVV10 in our DFT code relaxed it, after a search with a learned potential. That search was for the whole adsorbate and met this product on the way, so other products may lie lower, and the barrier to it wasn't calculated. In that functional it lies at -3.27 eV from the clean slab and the free adsorbate.", "series": ["Core levels of the products of the adsorption of compounds of Al on bare Si(100), with buckled dimers (p(2×2)), changing the ligands", "Core levels of the products of the adsorption of AlEt3 on the bare (100) faces of group IV, changing the crystal", "Core levels of the products of the adsorption of AlEt3 on Si(100), changing how the surface is ended"], "slab": "The slab was cut from the bulk crystal, with 7 atomic layers and an H-capped back. The lowest 2 layers and their H are held. Here its cell has 56 Si, 31 H, Al and 6 C in all, on 1.18 nm², which makes 0.85 of the added species per nm². The p(2×2) buckling stands in for the real face's closely related c(4×2).", "definition": "A binding energy is the energy that takes one electron out of that atom's core shell, with the other electrons relaxed and the nuclei held, as in the main line of an X-ray photoelectron spectrum (XPS). It counts from the clean face's vacuum level, with the substrate's own lines held where they are on the clean face, as spectra are aligned in practice. A measured spectrum counts from the sample's Fermi level, and so lies several eV lower, so it's the distances between the lines here, the substrate's included, that compare with one. A shift is this line less the other, so that a positive one is a higher binding energy. Its initial-state part is the change in the depth of the shell's Kohn–Sham level without a hole, and its final-state part is the rest, which is negative where the hole is better screened. Satellites, multiplets and vibrations are left out.", "method": "Plane-wave PAW DFT in VASP 6.6.1, in r²SCAN, HSE06 and PBEsol, all on that one structure, with a cutoff of 450 eV, real-space projectors, Gaussian smearing of 0.05 eV, a shifted 2×2 mesh, and the Coulomb kernel cut off across the vacuum. The PAW files are Si_GW, H, Al_GW and C. Each energy is the difference of two self-consistent total energies, with and without the hole (ΔSCF). The hole is spherical and has no spin, and the rest of the core is frozen. The runs have no spin. The electron leaves the slab. Our own classical correction turns the thin slab, with a hole in every cell, into a thick solid with one hole. It treats the hole as a charge in a layered dielectric (after Komsa and Pasquarello, Phys. Rev. Lett. 110, 095505, 2013), whose permittivity is the slab's own answer to a field in r²SCAN. With a hole the bands' fillings are held, with few or no empty bands, so VASP's warnings of too few bands and of their order are expected. The energy is minimised until a step gains under 3 meV, or for at most 16 steps (twice, if those still gain over 30), in PBEsol from the ground state's orbitals, and then in each other functional from the last one's. That aims at the state which grows out of the ground state, though where the hole pulls an empty level down, electrons can drift into it. HSE06 took one point of that mesh, plus r²SCAN's change from there to the whole mesh. Charges are Bader's, from critic2, and count the hole's own. They're only a rough guide to a shift, since a hole makes its atom's basin swell, and the border between two atoms of one element moves easily. So a species' gain of Bader electrons overstates what the hole draws from the slab, most of all where its atom is bonded to the surface. A bond here is a distance within about 0.4 Å of the sum of two covalent radii. For H that is 0.3 Å, so a line's fragment may be named without an H that bridges to the surface.", "scale": "The calculation gives only differences, so each functional is made to match one measured line of each element, which no shift depends on: Al 2p3/2 at 72.7 eV from the Fermi level in aluminium (as given by Preobrajenski et al., 2021), with HSE06 made to match r²SCAN on AlCl3 gas instead; C 1s at 290.84 eV in CH4 gas (as given by Wang and Chong, 2025); Si 2p3/2 at 107.1 eV in SiH4 gas (our estimate from the 107.3 eV that Ozaki et al., 2016 give for Si 2p, which we take for the doublet's centre). ", "known_errors": "Our lab check was on bare and ended faces of Si, Ge, diamond and SiC, small organic molecules on Si and Ge, and bare III–V faces. r²SCAN missed 31 measured shifts between two lines of one element in one sample by 0.12 eV on average, or 25% of their mean size (HSE06 by 0.12 eV and PBEsol by 0.14 eV), and by 0.6 at most, and had the right sign in 24 of the 25 of 0.2 eV or more. It missed 6 distances between lines of unlike elements by 0.17 eV on average, or 0.06% (HSE06 by 0.16 eV and PBEsol by 0.24 eV), and by 0.3 at most. In a change of those from one species or surface to another it missed by 0.23 eV, or 25% of the changes' mean size. That met our own marks. It had no case like this one, with such a species on this sort of substrate, so these values' errors may be larger. The scale of Al is set in a metallic crystal, and carries over to other materials less well. On such scales r²SCAN's binding energies of gases were off from measurements by -0.1 to +0.1 eV for Sn, -1.2 to -0.3 eV for Ti, -1.1 to -0.3 eV for Cr, +0.3 to +0.4 eV for Fe and +0.2 to +0.9 eV for Co (at most 0.3%), and no other element was tested. A distance between such a line and another element's has that error too, and shifts between like compounds should be surer. On the molecules by which we chose the PAW files, r²SCAN's shifts differed on average from those of all-electron PySCF, whose whole core relaxes, by 0.15 eV for Al (6%; 6 molecules; 0.09 eV in the final-state part alone), 0.05 eV for C (1%; 10 molecules; 0.03 eV in the final-state part alone) and 0.18 eV for Si (7%; 6 molecules; 0.11 eV in the final-state part alone). In tests on a few insulators and semiconductors, a line moved by 0.03 eV on average and 0.16 at most with the holes twice as far apart, at the same coverage (21 holes, in PBEsol); by 0.03 eV on average and 0.10 at most with a thicker slab (9 holes, in PBEsol); by 0.01 eV on average and 0.08 at most with a finer k-mesh (15 holes, in PBEsol); by 0.03 eV on average and 0.13 at most with a cutoff of 600 eV and exact projectors (9 holes, in r²SCAN). No shift of a surface species from a free molecule was checked against measurements, and such a one also has the error of the face's vacuum level. The lines are for this coverage, and include the field of the species in the other cells. In three PBEsol tests outside metals, a quarter of the coverage moved a line by 0.14 to 0.37 eV, or 14 to 27% of the species' change to the vacuum level. A line also depends on its structure: bonds 0.02 Å shorter moved one molecule's Hf 4f by 0.22 eV.", "substrate": {"about": "Its own lines are of a hole on one atom near the clean slab's middle, which is only 4 Å under its outermost atoms, moved by their initial-state shifts to the mean of that element's atoms there.", "binding_energy_eV": {"Si 2p3/2": {"r²SCAN": 104.24, "HSE06": 104.29, "PBEsol": 104.34}}, "standard_deviation_of_those_atoms'_levels_in_r²SCAN_eV": {"Si": 0.17}, "electronic_permittivity_in_the_slab's_middle_in_r²SCAN": 12.4, "change_of_the_vacuum_level_from_the_clean_face's_in_r²SCAN_eV": -0.31}, "lines": [{"line": "Al 2p3/2", "atom": "Al1", "which_is": "Al in C4H10Al, bonded to 2 C, and to 2 Si of the surface", "atoms_like_it_with_itself": 1, "bond_lengths_ang": {"C": [1.98, 1.98], "surface Si": [2.58, 2.65]}, "height_over_the_clean_face's_outermost_heavy_atom_ang": 1.6, "binding_energy_eV": {"r²SCAN": 77.15, "HSE06": 77.11, "PBEsol": 77.15}, "shifts": [{"from": "free AlEt3's Al bonded to 3 C", "eV": {"r²SCAN": -1.75, "HSE06": -1.77, "PBEsol": -1.73}, "initial-state_part_in_r²SCAN_eV": 0.77, "final-state_part_in_r²SCAN_eV": -2.52}], "in_r²SCAN": {"bader_charge_without_and_with_the_hole_e": [2.08, 1.41], "species'_gain_of_bader_electrons_with_the_hole": 1.15, "correction_for_the_hole's_images_already_included_eV": 2.68}}, {"line": "C 1s", "atom": "C2", "which_is": "C in C2H5, bonded to 2 H and C, and to Si of the surface", "atoms_like_it_with_itself": 1, "bond_lengths_ang": {"H": [1.09, 1.1], "C": [1.53], "surface Si": [1.89]}, "height_over_the_clean_face's_outermost_heavy_atom_ang": 1.5, "binding_energy_eV": {"r²SCAN": 288.97, "HSE06": 288.97, "PBEsol": 288.99}, "shifts": [{"from": "free AlEt3's C bonded to 2 H, C and Al", "eV": {"r²SCAN": -0.39, "HSE06": -0.43, "PBEsol": -0.48}, "initial-state_part_in_r²SCAN_eV": 1.45, "final-state_part_in_r²SCAN_eV": -1.84}], "in_r²SCAN": {"bader_charge_without_and_with_the_hole_e": [-0.65, -1.36], "species'_gain_of_bader_electrons_with_the_hole": 0.28, "correction_for_the_hole's_images_already_included_eV": 2.71}}, {"line": "C 1s", "atom": "C3", "which_is": "C in C4H10Al, bonded to 2 H, C and Al", "atoms_like_it_with_itself": 2, "bond_lengths_ang": {"H": [1.1, 1.1], "C": [1.53], "Al": [1.98]}, "height_over_the_clean_face's_outermost_heavy_atom_ang": 3.2, "binding_energy_eV": {"r²SCAN": 288.12, "HSE06": 288.12, "PBEsol": 288.24}, "shifts": [{"from": "free AlEt3's C bonded to 2 H, C and Al", "eV": {"r²SCAN": -1.25, "HSE06": -1.28, "PBEsol": -1.24}, "initial-state_part_in_r²SCAN_eV": 0.4, "final-state_part_in_r²SCAN_eV": -1.65}], "in_r²SCAN": {"bader_charge_without_and_with_the_hole_e": [-0.63, -1.32], "species'_gain_of_bader_electrons_with_the_hole": 0.26, "range_of_the_like_atoms'_initial-state_shifts_from_this_one_eV": [0.0, 0.08], "correction_for_the_hole's_images_already_included_eV": 3.09}}, {"line": "C 1s", "atom": "C4", "which_is": "C in C2H5, bonded to 3 H and C", "atoms_like_it_with_itself": 1, "bond_lengths_ang": {"H": [1.09, 1.09, 1.09], "C": [1.53]}, "height_over_the_clean_face's_outermost_heavy_atom_ang": 1.4, "binding_energy_eV": {"r²SCAN": 289.59, "HSE06": 289.58, "PBEsol": 289.51}, "shifts": [{"from": "free AlEt3's C bonded to 3 H and C", "eV": {"r²SCAN": -0.76, "HSE06": -0.77, "PBEsol": -0.86}, "initial-state_part_in_r²SCAN_eV": 0.99, "final-state_part_in_r²SCAN_eV": -1.75}], "in_r²SCAN": {"bader_charge_without_and_with_the_hole_e": [0.05, -1.09], "species'_gain_of_bader_electrons_with_the_hole": 0.17, "correction_for_the_hole's_images_already_included_eV": 2.75}}, {"line": "C 1s", "atom": "C5", "which_is": "C in C4H10Al, bonded to 3 H and C", "atoms_like_it_with_itself": 2, "bond_lengths_ang": {"H": [1.09, 1.09, 1.09], "C": [1.53]}, "height_over_the_clean_face's_outermost_heavy_atom_ang": 4.1, "binding_energy_eV": {"r²SCAN": 289.42, "HSE06": 289.39, "PBEsol": 289.43}, "shifts": [{"from": "free AlEt3's C bonded to 3 H and C", "eV": {"r²SCAN": -0.93, "HSE06": -0.96, "PBEsol": -0.93}, "initial-state_part_in_r²SCAN_eV": 0.41, "final-state_part_in_r²SCAN_eV": -1.34}], "in_r²SCAN": {"bader_charge_without_and_with_the_hole_e": [0.15, -1.07], "species'_gain_of_bader_electrons_with_the_hole": 0.21, "range_of_the_like_atoms'_initial-state_shifts_from_this_one_eV": [0.0, 0.3], "correction_for_the_hole's_images_already_included_eV": 3.3}}, {"line": "Si 2p3/2", "atom": "Si6", "which_is": "surface Si bonded to 3 Si, and to C of the species", "atoms_like_it_with_itself": 1, "bond_lengths_ang": {"Si": [2.37, 2.37, 2.4], "species C": [1.89]}, "height_over_the_clean_face's_outermost_heavy_atom_ang": -0.2, "binding_energy_eV": {"r²SCAN": 104.4, "HSE06": 104.46, "PBEsol": 104.46}, "shifts": [{"from": "the substrate's own line", "eV": {"r²SCAN": 0.15, "HSE06": 0.17, "PBEsol": 0.12}, "initial-state_part_in_r²SCAN_eV": -0.04, "final-state_part_in_r²SCAN_eV": 0.19}], "in_r²SCAN": {"bader_charge_without_and_with_the_hole_e": [0.9, -0.62], "correction_for_the_hole's_images_already_included_eV": 2.49}}, {"line": "Si 2p3/2", "atom": "Si7", "which_is": "surface Si bonded to 3 Si, and to Al of the species", "atoms_like_it_with_itself": 2, "bond_lengths_ang": {"Si": [2.37, 2.4, 2.4], "species Al": [2.58]}, "height_over_the_clean_face's_outermost_heavy_atom_ang": -0.1, "binding_energy_eV": {"r²SCAN": 103.64, "HSE06": 103.7, "PBEsol": 103.82}, "shifts": [{"from": "the substrate's own line", "eV": {"r²SCAN": -0.6, "HSE06": -0.59, "PBEsol": -0.52}, "initial-state_part_in_r²SCAN_eV": -0.62, "final-state_part_in_r²SCAN_eV": 0.02}], "in_r²SCAN": {"bader_charge_without_and_with_the_hole_e": [-0.3, -1.43], "range_of_the_like_atoms'_initial-state_shifts_from_this_one_eV": [0.0, 0.27], "correction_for_the_hole's_images_already_included_eV": 2.48}}], "agreement_of_the_functionals": {"shifts_whose_sign_they_agree_on": 7, "shifts_whose_sign_they_disagree_on": 0, "their_mean_span": "0.06 eV, or 7% of the shifts' mean size"}, "clean_face's_top_atoms'_binding_energies_in_r²SCAN_eV": ["Si bonded to 3 Si, 0.0 Å deep: 103.74", "Si bonded to 4 Si, 1.5 Å deep: 104.27", "Si bonded to 3 Si, 0.7 Å deep: 104.46"], "structure": {"about": "In Å, with z along the outward normal. The atoms with lines are numbered, and the rest of the species and the slab's nearest atoms follow.", "cell_ang": [[10.872, 0.0, 0.0], [0.0, 10.872, 0.0], [0.0, 0.0, 25.0]], "atoms": ["Al1 0.00 0.00 0.00", "C2 -4.10 1.39 -0.15", "C3 -0.66 0.98 1.58", "C4 -5.23 2.42 -0.21", "C5 0.51 1.41 2.47", "Si6 -3.47 0.83 -1.84", "Si7 -1.71 -0.81 -1.75", "H -6.09 2.02 -0.75", "H -5.56 2.70 0.78", "H -4.91 3.33 -0.73", "H -3.25 1.78 0.41", "H -4.43 0.49 0.38", "H 1.22 2.05 1.93", "H 0.19 1.97 3.36", "H 1.08 0.54 2.83", "H -1.36 0.36 2.14", "H -1.23 1.87 1.27", "C 2.94 -0.60 0.19", "C 1.55 -1.22 0.16", "H 3.13 -0.01 -0.72", "H 3.08 0.09 1.03", "H 3.74 -1.35 0.26", "H 1.39 -1.82 1.07", "H 1.49 -1.95 -0.66", "Si -5.28 -0.02 -3.12", "Si -2.68 2.63 -3.17", "Si -0.11 0.12 -3.22", "Si -2.75 -2.59 -2.98", "Si 0.85 1.77 -1.78", "Si 1.86 6.34 -1.65", "Si -8.13 -2.84 -3.08", "Si -6.06 -2.07 -2.33", "Si 2.62 2.71 -3.06", "Si 5.47 5.62 -3.08", "Si 3.43 4.78 -2.36", "Si -3.99 -1.37 -4.57", "Si -1.36 1.38 -4.70"]}, "run_times": ["the ground state of a slab in VASP, in PBEsol and then r²SCAN, with its answer to a field (94 atoms): 412 s on 16 vCPUs (Intel Xeon).", "the ground state of a slab in VASP, in PBEsol and then r²SCAN and then HSE06 (94 atoms): 707 s on 16 vCPUs (AMD EPYC).", "a core hole of a slab in VASP, in PBEsol and then r²SCAN, 7 runs (94 atoms): 214 to 334 s each on 16 vCPUs (AMD EPYC, Intel Xeon).", "a core hole of a slab in VASP, in PBEsol and then r²SCAN and then HSE06, 7 runs (94 atoms): 332 to 479 s each on 16 vCPUs (AMD EPYC, Intel Xeon)."]}